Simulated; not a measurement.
{"fragment": "Al(CH3)3", "formula": "AlC3H9", "covered_by": "Al*, 4 in the cell, or 3.9 a nm²", "face": "IrAl(110)", "about": "Part of a network of reactions for the thermal atomic layer deposition of IrAl on itself. The slab was cut from the crystal at rev-vdW-DF2's lattice (a = 3.006 Å), and is 6.5 Å thick, with its lowest 50% of atoms held and Al and Ir outermost. In rev-vdW-DF2 it had the lowest surface energy, by only 1 to 3%, of 8 endings of 5 low-index faces that aren't polar, each in its smallest cell, at chemical potentials midway between those of the film's equilibria with its two neighbouring solids. In rev-vdW-DF2's tests of this slab with Cl, CO and an adatom, a finer k-mesh than the energies' moved an energy of adsorption by up to 0.04 eV (2.2%), a wider cell (where the site was the same) by 0.02 eV (1.0%), and more held layers by 0.08 eV (4.1%), where the percentages are of those energies' mean size.", "method": "Plane-wave PAW DFT in our DFT code. rev-vdW-DF2 made the structures and vibrations, from starts that learned potentials proposed, and r²SCAN+rVV10, optB88-vdW and RPBE are single points on those structures. optB88-vdW is close kin to rev-vdW-DF2, so their agreement shows little. RPBE has no dispersion, so it binds large fragments too weakly, to the slab and to each other. A star marks what is adsorbed. Energies are electronic, with no zero-point energy unless they say so. PET-MAD ran with D3 dispersion. The slab is Al32Ir32, with its lowest 32 atoms held, in a cell of 1.02 nm² by 27.5 Å, with a dipole correction. Its k-mesh is 2×2 shifted for structures and 3×3 for energies, which are extrapolated from a Gaussian smearing of 0.2 eV. Each energy had a search for lower electronic states. rev-vdW-DF2's also tested for a magnet, and the other methods have spin only where it found one. In a bond or a structure the slab's atoms are marked (s) and the layer's (l), and z is from the slab's highest atom under the layer alone. Atoms count as bonded within 1.22 times the sum of their covalent radii plus 0.1 Å, and hollows of different stacking aren't told apart. The layer serves as the surface. Its atoms stay near their places in the lowest arrangement found in which all touch the slab, and none of the slab's moves by over about 1.8 Å. Each energy is taken against that layer alone. Whatever the equation names is added to the whole layer. Whether such a layer would form, or last at a process's temperature, isn't tested here.", "the_layer_alone_in_rev-vdW-DF2": {"copies_by_their_bonds": {"Al to 2 Al and 2 Ir": 4}}, "known_errors": ["Against 9 binding energies of H, O and small molecules on Ru, Rh and Ir, derived from measurements, the mean absolute error was 0.33 eV (29% of the mean size) in rev-vdW-DF2, 0.49 (43%) in r²SCAN+rVV10, 0.33 (29%) in optB88-vdW and 0.29 (25%) in RPBE. In rev-vdW-DF2, all of them were too strong. RPBE's error is mostly that of NH₃ and two alkanes, which it binds too weakly or not at all. In rev-vdW-DF2, 7 differences between them of over 0.2 eV (0.61 on average) were 25% off, and 100% had the right sign. So rev-vdW-DF2 missed our pass mark (0.2 eV and 25%, with differences under 50% off and 85% right in sign). Trends between faces are barely tested. No measured case had a halogen, a precursor or a large ligand, or was on Mo or a compound.", "In all 26 whole reactions that were checked against tabulated enthalpies (of metal halides, carbonyls and RuO₄), all four methods put the way from the gaseous precursor to the film too far uphill, by a mean 1.6 to 1.9 eV a molecule (47% to 57% of the mean size). Their spread doesn't show this error, and how it's shared among the steps is unknown.", "That check is of clean faces. Among spectators only two values were checked, water's binding among O on Ru and CO's barrier to burning among O on Rh (with 0.44 of a layer, against the measured 0.5), and the mean absolute error was 0.18 eV (20% of the mean size) in rev-vdW-DF2, 0.33 (37%) in r²SCAN+rVV10, 0.18 (21%) in optB88-vdW and 0.27 (30%) in RPBE. These are too few for a pass.", "A lower arrangement may exist. A fragment that is no step's reactant has seldom had such a start.", "Of 161 random states and tops on covered faces, a search twice as long from another seed found one lower by over 0.1 eV for 29 (18%), by 1.12 eV at most, and only a higher one for 25. It found one for 1 of the 2 that had none.", "In 14 random cases with no spin in the narrower cells, VASP's r²SCAN+rVV10 gave the saddles' heights over their two ends within 0.008 eV of this program's on average (1.0% of their mean size), and 0.04 eV at worst."], "search": "The learned potential PET-MAD relaxed 112 starts, and then 64 changes to the lowest. The starts brought the free molecule down onto the layer, so a lower form may lie behind a barrier. Another learned potential relaxed the lowest again, with more starts. DFT relaxed 5 of the proposed structures.", "outcome": "No minimum was found in which it and the layer both stay whole. In rev-vdW-DF2 the lowest of the starts that broke gave Al(CH3)2* + CH3*.", "run_times": ["a search for a fragment's layers with the learned potential PET-MAD (84 atoms): 885 s on 16 vCPUs (AMD EPYC).", "anneals by molecular dynamics, and relaxations with a learned potential, and not DFT (68 atoms): 103 s on one shared H100.", "relaxations with a learned potential, and not DFT, 2 runs (68 to 81 atoms): 1 to 44 s each on one shared H100.", "rev-vdW-DF2 relaxation of a slab in our DFT code, 9 runs (68 to 81 atoms): 38 to 1,058 s each on 16 vCPUs (AMD EPYC, Intel Xeon).", "rev-vdW-DF2 single point on a slab in our DFT code, with a search for lower electronic states, 3 runs (68 atoms): 19 to 231 s each on 16 vCPUs (AMD EPYC).", "a search for a fragment's poses with the learned potential PET-MAD (81 atoms): 729 s on 16 vCPUs (AMD EPYC).", "r²SCAN+rVV10 single point on a slab in our DFT code, with a search for lower electronic states (68 atoms): 210 s on 16 vCPUs (Intel Xeon).", "optB88-vdW single point on a slab in our DFT code, with a search for lower electronic states (68 atoms): 30 s on 16 vCPUs (AMD EPYC).", "RPBE single point on a slab in our DFT code, with a search for lower electronic states (68 atoms): 40 s on 16 vCPUs (Intel Xeon)."]}